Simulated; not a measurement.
{"formula": "Rb3Mn2Se4", "space_group": "C2/c", "property": "electric field gradients and quadrupole couplings", "method": {"name": "r²SCAN+rVV10", "program": "dft", "known_error": "In our tests on 74 crystals, none a known magnet or with a U, 83 quadrupole couplings lay typically 10% from the measured ones, but small ones can be far off, and in four salts with nearly degenerate d orbitals Fe's Mössbauer splittings were mostly 1.6 to 3 times too large."}, "notes": ["The gradients are for atoms at rest. Vzz is the tensor's principal value of largest size. A coupling is the size of eQVzz/h, for the isotope's tabulated quadrupole moment Q (Stone, IAEA, INDC(NDS)-0833, 2021). A site's number counts its element's sites in the structure's order.", "The gradients are those of the magnetic state, whose order, uneven filling of the orbitals or slight distortion can give a site a gradient or an asymmetry that the structure's symmetry forbids. Where it makes a site's atoms differ, the largest is given. An NQR line leaves out the hyperfine field of that order, which would split it.", "The remaining notes are on the crystal's structure and ground state.", "r²SCAN+rVV10 can give a metal moments that are too large, or that the real one lacks, and can choose the wrong order."], "caution": "Some of these results are doubtful; see the notes after them.", "structure": {"cell": {"a": 14.857, "b": 10.995, "c": 6.891, "beta": 92.59}, "sites": [["Rb", "4e", 0, 0.0971, 0.25], ["Rb", "8f", 0.116, 0.3663, 0.5267], ["Mn", "8f", 0.2138, 0.1263, 0.9412], ["Se", "8f", 0.1252, 0.3125, 0.0157], ["Se", "8f", 0.1728, 0.0666, 0.6017]], "relaxed_in": "r²SCAN+rVV10", "starting_structure": "a calculated one from the Alexandria database"}, "values": {"sites": {"Rb1": {"Vzz_1e21_V_per_m2": -5.56, "asymmetry": 0.15, "isotope": "87Rb", "quadrupole_coupling_size_MHz": 18.0, "highest_NQR_line_MHz": 9.01}, "Rb2": {"Vzz_1e21_V_per_m2": -2.68, "asymmetry": 0.2, "isotope": "87Rb", "quadrupole_coupling_size_MHz": 8.64, "highest_NQR_line_MHz": 4.35}, "Mn": {"Vzz_1e21_V_per_m2": 4.26, "asymmetry": 0.27, "Vzz_axis": "at 21° to its shortest bond (to Se)", "isotope": "55Mn", "quadrupole_coupling_size_MHz": 34.0, "highest_NQR_line_MHz": 10.1}, "Se1": {"Vzz_1e21_V_per_m2": -5.67, "asymmetry": 0.86}, "Se2": {"Vzz_1e21_V_per_m2": 21.9, "asymmetry": 0.44}}}, "ground_state": {"method": "r²SCAN+rVV10", "program": "dft", "energy_above_hull_meV_per_atom": 41, "magnetic_order": "antiferromagnetic"}, "notes_on_the_results": {"notes": ["By Löwdin's projections, Mn's d orbitals hold 5.40 electrons, and dxy + dx²−y² − (dxz + dyz)/2 − dz² is +0.09, with z along the axis of Vzz. These counts move charge from anions to cations, so they compare only between sites with like neighbours, and to about 0.03 electron. A positive imbalance makes Vzz more positive, but uneven p orbitals, which aren't counted, often outweigh it.", "At Rb1, Rb2, Se1 and Se2, a coarser mesh of k-points may change the gradient by up to a quarter, or by 0.04 × 10²¹ V/m² where it is small.", "Where the asymmetry is near 1, Vzz's sign and axis say little."]}, "run_times": {"this_property": ["r²SCAN+rVV10 single point with electric field gradients, 2 runs (18 atoms, spin-polarised): 3.9 min (192 k-points) and 6.1 min (336 k-points) on 16 vCPUs (Intel Xeon).", "r²SCAN+rVV10 single point (18 atoms, 180 k-points, spin-polarised): 4.6 min on 16 vCPUs (Intel Xeon).", "Together these used 3.9 vCPU-hours."]}}